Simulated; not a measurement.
{"material": "amorphous Hf₅₅La₃₇Si₈ oxide", "family": "amorphous high-κ oxides", "design": {"base": "Hf", "second": "La", "second_percent": 37, "third": "Si", "third_percent": 8, "fourth": null, "fourth_percent": 0, "nitrogen": 0}, "nominal_atomic_percent": {"Hf": 19.54, "La": 13.14, "O": 64.48, "Si": 2.84}, "method": "One cell of this glass, which learned potentials quenched from the melt and DFT then relaxed. One cell's values scatter about the glass's. Springs kept the hot anions from pairing. So fast a quench leaves more disorder than a real glass has, and the composition may really crystallise or unmix. VASP then calculated the cells in r²SCAN+rVV10 at one k-point, without spin. A cell counts as relaxed if no force is over 0.15 eV/Å. A learned potential proposes how the ions follow a strain or a field, and directions in which it slides are pinned. That can leave one cell's modulus a fifth too high. The moduli are Voigt's averages, an upper bound. Neighbours are counted within 1.32 times the cation's usual distance to its three nearest anions, and their means are over the cations. The mean bond length averages each kind of bond's median. The formation energy is from the elements' crystals and molecules, whose runs had their own cutoff and k-meshes, with no correction. The electrons' responses are plain r²SCAN's. The spectrum is of independent electrons on a finer mesh, with the empty bands raised by HSE06's shift. Tauc's line is fitted where α is 30,000 to 200,000 per cm, and no gap is given where it ends well below the cells' lowest transitions. The index is at 633 nm, from ε∞ in a finite field, with that spectrum's dispersion.", "check_against_measurements": {"summary": "Against measurements on dense films and bulk glasses of oxides and oxynitrides, this method's mean error, and its root-mean-square error in a change, were: density 1% low and 5% (45 cases); Young's modulus 18% low and 21% (29 cases); index 1% high and 3% (34 cases); dielectric constant κ 3% low and 37% (76 cases); Tauc gap 13% low and 23% (31 cases, and 1 with no value). Over amorphous materials of all sorts, they were 1% high and 2% for 50 bond lengths, and 1% high and 13% for 53 coordination numbers. No formation energy or thermal conductivity was compared.", "properties": {"density": {"bar": "met", "least_change_taken_as_resolved": "12%"}, "Young's modulus": {"bar": "missed, with an error in a change of 21% (23% among films), against a bar of 11% and 64% for predicting no change", "least_change_taken_as_resolved": "26%"}, "refractive index": {"bar": "missed, with an error in a change of 4.1% among films, against a bar of 3.5% and 19% for predicting no change", "least_change_taken_as_resolved": "7%"}, "dielectric constant κ": {"bar": "missed, with an error in a change of 37% (45% among films), against a bar of 15% and 90% for predicting no change", "least_change_taken_as_resolved": "57%"}, "Tauc gap": {"bar": "missed, with an error in a change of 23%, against a bar of 9% and 39% for predicting no change", "least_change_taken_as_resolved": "26%"}, "mean bond length": {"bar": "missed, with an error in a change of 2.7% among films, against a bar of 2% and 22% for predicting no change", "least_change_taken_as_resolved": "4%"}, "mean coordination number": {"bar": "missed, with an error in a change of 13% (15% among films), against a bar of 10% and 69% for predicting no change", "least_change_taken_as_resolved": "17%"}}}, "known_limit": "In the comparison with measurements, five of nine films with much La or Zr had a calculated κ of 1.6 to 1.8 times the measured one, though two of LaLuO₃ had a third too little. So a rise in κ that comes from adding either may not be real.", "atoms_in_the_cell": {"Hf": 20, "La": 14, "O": 67, "Si": 3}, "density_g_per_cm3": 7.64, "youngs_modulus_gpa": 111.294, "mean_coordination": 6.432, "mean_bond_length_angstrom": 2.247, "formation_energy_ev_per_atom": -3.712, "static_dielectric_constant": 18.936, "refractive_index": 2.028, "tauc_gap_ev": 5.534, "bulk_modulus_gpa": 84.508, "shear_modulus_gpa": 43.457, "electronic_dielectric_constant": 4.003, "hse06_gap_between_levels_at_gamma_ev": 5.49, "failures": [], "structure_from_the_learned_potential": {"cubic_cell_side_angstrom": 11.363, "positions_angstrom": {"Hf": [[1.17, 10.246, 4.286], [7.693, 6.042, 11.303], [0.661, 4.513, 7.84], [0.288, 2.772, 5.02], [4.432, 10.266, 3.878], [6.252, 4.233, 2.089], [2.254, 7.388, 10.092], [5.777, 3.051, 8.362], [6.386, 4.502, 5.375], [10.197, 7.782, 10.194], [4.043, 6.644, 1.5], [11.135, 4.541, 10.678], [6.22, 10.94, 6.68], [4.176, 5.812, 7.407], [8.826, 7.098, 3.981], [2.228, 3.945, 2.619], [9.268, 4.066, 3.402], [3.285, 3.839, 10.716], [4.602, 0.212, 9.636], [5.395, 7.414, 4.656]], "La": [[8.838, 5.952, 7.293], [9.153, 2.312, 7.483], [9.922, 9.696, 6.988], [1.84, 9.971, 0.879], [6.569, 8.646, 9.264], [1.367, 6.514, 5.106], [2.978, 9.203, 7.09], [7.482, 1.069, 3.754], [3.385, 1.858, 5.537], [4.221, 1.29, 1.533], [11.176, 1.709, 1.367], [7.862, 1.962, 11.336], [0.307, 6.887, 1.902], [6.985, 9.229, 1.491]], "O": [[11.276, 10.759, 2.285], [7.43, 2.399, 9.179], [2.027, 9.39, 9.461], [11.073, 5.39, 6.339], [7.538, 9.644, 7.539], [4.738, 3.835, 6.446], [4.474, 4.52, 9.014], [0.533, 8.122, 11.288], [0.845, 4.782, 0.978], [5.749, 10.904, 2.522], [2.353, 2.662, 0.897], [4.977, 10.086, 8.21], [5.399, 9.33, 5.51], [1.054, 1.041, 4.629], [9.697, 0.583, 8.746], [4.439, 8.277, 3.046], [3.589, 2.597, 3.391], [4.285, 4.442, 1.392], [10.401, 10.25, 4.551], [1.882, 3.989, 4.721], [1.07, 8.774, 5.734], [6.932, 4.212, 0.156], [8.236, 5.384, 4.964], [1.343, 8.637, 3.06], [9.256, 7.801, 5.691], [5.463, 5.55, 3.711], [4.687, 2.241, 10.247], [3.154, 5.835, 11.058], [10.428, 5.82, 3.528], [10.19, 4.355, 8.731], [8.3, 8.137, 11.127], [2.96, 10.675, 5.318], [6.293, 2.231, 1.781], [8.057, 5.353, 2.222], [0.653, 10.619, 7.662], [10.116, 2.964, 11.141], [5.3, 1.23, 7.696], [9.852, 7.664, 8.295], [3.632, 7.175, 5.767], [0.63, 6.301, 9.488], [10.127, 9.704, 9.758], [9.766, 8.438, 2.619], [2.504, 5.972, 2.777], [3.474, 11.21, 11.221], [2.783, 0.384, 8.599], [0.101, 3.342, 3.018], [8.565, 10.699, 2.586], [9.595, 0.315, 0.089], [7.092, 3.398, 3.867], [7.856, 0.595, 6.112], [1.548, 3.786, 9.714], [7.346, 6.297, 9.382], [7.267, 3.827, 7.071], [3.776, 7.349, 8.671], [3.2, 8.134, 0.465], [2.849, 10.954, 2.794], [0.564, 0.144, 10.264], [9.05, 2.41, 2.259], [0.465, 2.706, 7.031], [2.289, 5.439, 7.138], [9.802, 6.002, 11.27], [5.313, 0.535, 4.949], [7.082, 8.002, 3.623], [5.989, 6.856, 0.87], [6.185, 10.642, 10.637], [6.005, 6.311, 6.38], [9.628, 2.859, 5.035]], "Si": [[9.978, 10.034, 2.985], [1.47, 10.905, 8.995], [10.257, 11.257, 10.067]]}}, "structure_relaxed_by_dft": {"cubic_cell_side_angstrom": 11.318, "positions_angstrom": {"Hf": [[1.125, 10.292, 4.321], [7.681, 6.009, 11.255], [0.825, 4.38, 7.842], [0.325, 2.951, 5.077], [4.389, 10.239, 3.843], [6.233, 4.192, 2.075], [2.235, 7.389, 9.991], [5.683, 3.072, 8.34], [6.317, 4.494, 5.344], [10.152, 7.754, 10.131], [4.02, 6.671, 1.431], [11.104, 4.503, 10.652], [6.183, 10.86, 6.636], [4.122, 5.832, 7.352], [8.811, 7.012, 3.906], [2.3, 3.99, 2.617], [9.255, 4.009, 3.42], [3.283, 3.845, 10.716], [4.562, 0.207, 9.568], [5.351, 7.379, 4.594]], "La": [[8.897, 5.785, 7.233], [8.983, 2.172, 7.467], [9.886, 9.531, 6.902], [1.783, 9.988, 0.86], [6.539, 8.549, 9.197], [1.226, 6.587, 5.099], [3.061, 9.148, 7.022], [7.433, 1.056, 3.744], [3.291, 1.854, 5.569], [4.221, 1.288, 1.501], [11.189, 1.708, 1.489], [7.935, 1.886, 11.255], [0.353, 6.881, 1.846], [6.944, 9.193, 1.48]], "O": [[11.248, 10.717, 2.365], [7.34, 2.518, 9.177], [1.783, 9.284, 9.15], [11.092, 4.894, 6.176], [7.485, 9.467, 7.41], [4.651, 3.884, 6.448], [4.389, 4.55, 8.982], [0.493, 8.184, 11.223], [0.891, 4.751, 0.975], [5.719, 10.876, 2.509], [2.344, 2.633, 0.921], [4.988, 10.047, 8.168], [5.29, 9.268, 5.495], [1.01, 1.137, 4.576], [9.397, 0.815, 9.152], [4.46, 8.28, 2.96], [3.641, 2.609, 3.381], [4.259, 4.444, 1.364], [10.306, 10.189, 4.567], [1.947, 4.135, 4.631], [1.027, 8.844, 5.846], [6.93, 4.189, 0.168], [8.187, 5.341, 4.943], [1.31, 8.599, 3.181], [9.547, 7.562, 5.592], [5.434, 5.52, 3.668], [4.61, 2.241, 10.174], [3.127, 5.853, 10.986], [10.422, 5.789, 3.451], [10.273, 4.199, 8.652], [8.255, 8.101, 11.068], [2.932, 10.688, 5.299], [6.303, 2.2, 1.735], [8.034, 5.35, 2.242], [0.314, 10.965, 7.609], [10.126, 2.913, 11.183], [5.283, 1.229, 7.658], [9.886, 7.524, 8.226], [3.579, 7.117, 5.684], [0.6, 6.264, 9.549], [9.966, 9.677, 9.602], [9.723, 8.391, 2.569], [2.527, 6.032, 2.72], [3.409, 11.154, 11.128], [2.75, 0.253, 8.478], [0.086, 3.387, 3.069], [8.491, 10.629, 2.632], [9.639, 0.149, 0.313], [7.049, 3.375, 3.858], [7.861, 0.53, 6.13], [1.561, 3.734, 9.711], [7.393, 6.227, 9.311], [7.206, 3.77, 7.006], [3.881, 7.382, 8.664], [3.128, 8.157, 0.403], [2.812, 10.939, 2.77], [0.538, 0.077, 10.231], [9.02, 2.375, 2.284], [1.257, 2.702, 6.908], [2.151, 5.745, 7.269], [9.778, 5.976, 11.24], [5.321, 0.49, 4.946], [7.08, 7.992, 3.684], [5.974, 6.862, 0.818], [6.133, 10.615, 10.591], [5.964, 6.309, 6.338], [9.606, 2.818, 5.073]], "Si": [[9.917, 9.975, 2.991], [1.328, 10.885, 8.833], [10.172, 11.169, 10.152]]}}, "run_times": ["melt and quench on the learned potential PET-MAD-S 1.6 (with VASP's single points, to correct its pressure), 6 runs (96 to 104 atoms): 6,427 to 9,553 s each on 4 vCPUs (AMD EPYC).", "r²SCAN+rVV10 relaxation in VASP, 6 runs (96 to 104 atoms): 455 to 2,980 s each on 16 vCPUs (AMD EPYC).", "r²SCAN response to a field in VASP, 4 runs (96 to 104 atoms): 1,336 to 5,346 s each on 16 vCPUs (AMD EPYC, Intel Xeon).", "r²SCAN+rVV10 force constants in VASP, 4 runs (96 to 104 atoms): 1,052 to 1,896 s each on 16 vCPUs (AMD EPYC, Intel Xeon).", "r²SCAN+rVV10 elastic constants in VASP, 6 runs (96 to 104 atoms): 1,514 to 2,636 s each on 16 vCPUs (AMD EPYC, Intel Xeon).", "HSE06 levels in VASP, 4 runs (96 to 104 atoms): 315 to 483 s each on 16 vCPUs (AMD EPYC).", "r²SCAN optical spectrum in VASP, 4 runs (96 to 104 atoms): 986 to 1,179 s each on 16 vCPUs (AMD EPYC)."]}